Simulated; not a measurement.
{"fragment": "Ta(CH3)3Cl2", "formula": "TaC3H9Cl2", "covered_by": "Ta*, 25 in the cell, or 17.9 a nm²", "face": "Al₃Ta(110)", "about": "Part of a network of reactions for the thermal atomic layer deposition of Al3Ta on itself. The slab was cut from the crystal at rev-vdW-DF2's lattice (a = 3.846, c = 8.550 Å), and is 8.1 Å thick, with its lowest 57% of atoms held and Al outermost. In rev-vdW-DF2 it had the lowest surface energy of 23 endings of 9 low-index faces that aren't polar, each in its smallest cell, at chemical potentials midway between those of the film's equilibria with its two neighbouring solids. In rev-vdW-DF2's tests of this slab with Cl, CO and an adatom, a finer k-mesh than the energies' moved an energy of adsorption by up to 0.01 eV (0.7%), a wider cell (where the site was the same) by 0.01 eV (0.6%), and more held layers by 0.04 eV (2.3%), where the percentages are of those energies' mean size.", "method": "Plane-wave PAW DFT in our DFT code. rev-vdW-DF2 made the structures and vibrations, from starts that learned potentials proposed, and r²SCAN+rVV10, optB88-vdW and RPBE are single points on those structures. optB88-vdW is close kin to rev-vdW-DF2, so their agreement shows little. RPBE has no dispersion, so it binds large fragments too weakly, to the slab and to each other. A star marks what is adsorbed. Energies are electronic, with no zero-point energy unless they say so. PET-MAD ran with D3 dispersion. The slab is Al66Ta18, with its lowest 48 atoms held, in a cell of 1.40 nm² by 30 Å, with a dipole correction. Its k-mesh is 2×2 shifted for structures and 3×3 for energies, which are extrapolated from a Gaussian smearing of 0.2 eV. Each energy had a search for lower electronic states. rev-vdW-DF2's also tested for a magnet, and the other methods have spin only where it found one. In a bond or a structure the slab's atoms are marked (s) and the layer's (l), and z is from the slab's highest atom under the layer alone. Atoms count as bonded within 1.22 times the sum of their covalent radii plus 0.1 Å, and hollows of different stacking aren't told apart. Wavenumbers are with the slab held still, so by the reduced mass the stretch of a bond to one of its atoms is too low, by up to about half where that atom is much the lighter. The layer is held still too, so the stretch of a heavy atom's bond to one of its light atoms can be several times too low. The layer serves as the surface. Its atoms stay near their places in the lowest arrangement found in which all touch the slab, and none of the slab's moves by over about 1.8 Å. Each energy is taken against that layer alone. Whatever the equation names is added to the whole layer. Whether such a layer would form, or last at a process's temperature, isn't tested here.", "the_layer_alone_in_rev-vdW-DF2": {"copies_by_their_bonds": {"Ta to 1 Al": 11, "Ta to 4 Al and 1 Ta": 6, "Ta to 5 Al": 6, "Ta to 2 Al": 2}, "contacts_of_bonding_length_between_copies": {"Ta–Ta": 77}, "it_rebuilds_the_face": "It moves atoms of the slab by up to about 1.1 Å."}, "known_errors": ["Against 9 binding energies of H, O and small molecules on Ru, Rh and Ir, derived from measurements, the mean absolute error was 0.33 eV (29% of the mean size) in rev-vdW-DF2, 0.49 (43%) in r²SCAN+rVV10, 0.33 (29%) in optB88-vdW and 0.29 (25%) in RPBE. In rev-vdW-DF2, all of them were too strong. RPBE's error is mostly that of NH₃ and two alkanes, which it binds too weakly or not at all. In rev-vdW-DF2, 7 differences between them of over 0.2 eV (0.61 on average) were 25% off, and 100% had the right sign. So rev-vdW-DF2 missed our pass mark (0.2 eV and 25%, with differences under 50% off and 85% right in sign). Trends between faces are barely tested. No measured case had a halogen, a precursor or a large ligand, or was on Mo or a compound.", "In all 26 whole reactions that were checked against tabulated enthalpies (of metal halides, carbonyls and RuO₄), all four methods put the way from the gaseous precursor to the film too far uphill, by a mean 1.6 to 1.9 eV a molecule (47% to 57% of the mean size). Their spread doesn't show this error, and how it's shared among the steps is unknown.", "That check is of clean faces. Among spectators only two values were checked, water's binding among O on Ru and CO's barrier to burning among O on Rh (with 0.44 of a layer, against the measured 0.5), and the mean absolute error was 0.18 eV (20% of the mean size) in rev-vdW-DF2, 0.33 (37%) in r²SCAN+rVV10, 0.18 (21%) in optB88-vdW and 0.27 (30%) in RPBE. These are too few for a pass.", "A lower arrangement may exist. A fragment that is no step's reactant has seldom had such a start.", "Of 161 random states and tops on covered faces, a search twice as long from another seed found one lower by over 0.1 eV for 29 (18%), by 1.12 eV at most, and only a higher one for 25. It found one for 1 of the 2 that had none.", "In 14 random cases with no spin in the narrower cells, VASP's r²SCAN+rVV10 gave the saddles' heights over their two ends within 0.008 eV of this program's on average (1.0% of their mean size), and 0.04 eV at worst."], "search": "The learned potential PET-MAD relaxed 112 starts, and then 96 changes to the lowest. The starts brought the free molecule down onto the layer, and as that could bond its centre to the surface, 72 more were docked. Another learned potential relaxed the lowest again, with more starts. DFT relaxed 5 of the proposed structures.", "reaction": "Ta(CH3)3Cl2(g) → Ta(CH3)3Cl2*", "its_energy_eV": {"covered": {"rev-vdW-DF2": -5.51, "r²SCAN+rVV10": -6.3, "optB88-vdW": -5.35, "RPBE": -3.49, "range": "2.81 eV, 54% of their mean size (0.95 eV without RPBE)", "signs": "agree"}, "clean": {"rev-vdW-DF2": -0.57, "r²SCAN+rVV10": -0.56, "optB88-vdW": -0.66, "RPBE": 0.19}}, "rise_from_the_clean_face_eV": {"rev-vdW-DF2": -4.94, "r²SCAN+rVV10": -5.74, "optB88-vdW": -4.68, "RPBE": -3.68, "range": "2.06 eV, 43% of their mean size (1.06 eV without RPBE)", "signs": "agree"}, "in_rev-vdW-DF2": {"bonded": "Ta to 5 Ta; C to 2 Ta; H to 1 Ta (×2); C to 1 Ta; Cl to 2 Ta (×2)", "bonded_on_the_clean_face": "Cl to 1 Al", "bonds_to_the_slab_Å": {"Ta1–Ta(l)": [2.73, 2.89, 3.03, 3.07, 3.62], "C2–Ta(l)": [2.3, 2.54], "H5–Ta(l)": [2.12], "C6–Ta(l)": [2.38], "H8–Ta(l)": [2.04], "Cl14–Ta(l)": [2.51, 2.54], "Cl15–Ta(l)": [2.48, 2.61]}, "own_bonds_Å": {"Ta1–C2": 2.52, "Ta1–H4": 2.16, "C2–H5": 1.15, "Ta1–C6": 2.29, "C6–H8": 1.16, "Ta1–C10": 2.29, "Ta1–Cl14": 2.95, "Ta1–Cl15": 2.65}, "bader_charge_e": -1.7, "bader_charges_e": {"Ta1": 1.33, "C2": -0.6, "C6": -0.54, "C10": -0.41, "Cl14": -0.67, "Cl15": -0.67}, "work_function_eV": {"the_layer_alone": 4.11, "with_it": 4.16}, "wavenumbers_cm-1": "60 75 89 105 118 140 145 164 169 181 200 206 252 263 278 292 336 349 404 409 439 562 562 630 641 743 754 1173 1256 1258 1298 1335 1400 1409 1431 1448 2278 2418 2669 2900 2919 2930 2966 2976 2984", "structure_Å": "Ta1 0.00 0.00 3.48; C2 -1.74 -1.79 3.85; H3 -1.45 -2.70 4.40; H4 -1.56 -0.97 4.61; H5 -2.88 -1.74 3.96; C6 1.91 -0.98 4.26; H7 2.35 -0.11 4.78; H8 2.90 -1.41 3.83; H9 1.64 -1.72 5.03; C10 -0.19 0.19 5.75; H11 0.63 0.80 6.16; H12 -0.15 -0.79 6.25; H13 -1.13 0.68 6.07; Cl14 -2.21 1.91 3.86; Cl15 1.11 2.37 3.89; Ta(l) 0.75 0.26 0.56; Ta(l) -1.91 0.15 0.40; Ta(l) 2.03 -1.78 2.02; Ta(l) -0.67 -2.07 1.82; Ta(l) -0.62 2.37 1.94; Ta(l) -3.37 -2.08 1.93; Ta(l) -3.70 2.30 1.87; Ta(l) 2.52 2.29 1.85"}, "notes": ["Ta(CH3)3Cl2* is bound differently on the clean face (Cl to 1 Al), so the two faces' values are of unlike states."], "doubts": ["Some of these results are doubtful; see the notes after them."], "notes_on_the_results": {"doubts": ["On PET-MAD 78 of 112 starts of Ta(CH3)3Cl2* broke up, so it may split as it lands. Its state is only the lowest that stayed whole."]}, "run_times": ["a search for a fragment's layers with the learned potential PET-MAD (114 atoms): 4,065 s on 16 vCPUs (AMD EPYC).", "anneals by molecular dynamics, and relaxations with a learned potential, and not DFT (109 atoms): 120 s on one shared H100.", "relaxations with a learned potential, and not DFT, 2 runs (109 to 124 atoms): 1 to 53 s each on one shared H100.", "rev-vdW-DF2 relaxation of a slab in our DFT code, 7 runs (109 to 124 atoms): 76 to 1,522 s each on 16 vCPUs (AMD EPYC, Intel Xeon).", "rev-vdW-DF2 single point on a slab in our DFT code, with a search for lower electronic states, 3 runs (109 atoms): 85 to 1,186 s each on 16 vCPUs (AMD EPYC, Intel Xeon).", "a search for a fragment's poses with the learned potential PET-MAD (124 atoms): 2,154 s on 16 vCPUs (Intel Xeon).", "r²SCAN+rVV10 single point on a slab in our DFT code, with a search for lower electronic states, 2 runs (109 to 124 atoms): 296 to 934 s each on 16 vCPUs (AMD EPYC, Intel Xeon).", "optB88-vdW single point on a slab in our DFT code, with a search for lower electronic states, 2 runs (109 to 124 atoms): 241 to 247 s each on 16 vCPUs (Intel Xeon).", "RPBE single point on a slab in our DFT code, with a search for lower electronic states, 2 runs (109 to 124 atoms): 101 to 114 s each on 16 vCPUs (AMD EPYC).", "a run of our DFT code that needed more memory (124 atoms): 722 s on 16 vCPUs (Intel Xeon).", "rev-vdW-DF2 single point on a slab in our DFT code, with a search for lower electronic states (124 atoms): 1,100 s on 32 vCPUs (Intel Xeon).", "rev-vdW-DF2 force constants of an adsorbate by finite differences in our DFT code, 3 runs (124 atoms): 836 to 1,709 s each on 16 vCPUs (AMD EPYC, Intel Xeon)."]}